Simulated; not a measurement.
{"material": "amorphous Si₇₂Ti₁₆Al₁₂ oxide", "family": "silicate glasses and oxynitrides", "design": {"base": "Si", "second": "Al", "second_percent": 12, "third": "Ti", "third_percent": 16, "fourth": null, "fourth_percent": 0, "nitrogen": 0}, "nominal_atomic_percent": {"Al": 4.08, "O": 65.99, "Si": 24.49, "Ti": 5.44}, "method": "One cell of this glass, which learned potentials quenched from the melt and DFT then relaxed. One cell's values scatter about the glass's. Springs kept the hot anions from pairing. So fast a quench leaves more disorder than a real glass has, and the composition may really crystallise or unmix. VASP then calculated the cells in r²SCAN+rVV10 at one k-point, without spin. A learned potential proposes how the ions follow a strain or a field, and directions in which it slides are pinned. That can leave one cell's modulus a fifth too high. The moduli are Voigt's averages, an upper bound. Neighbours are counted within 1.32 times the cation's usual distance to its three nearest anions, and their means are over the cations. The mean bond length averages each kind of bond's median. The formation energy is from the elements' crystals and molecules, with no correction. The electrons' responses are plain r²SCAN's. The spectrum is of independent electrons on a finer mesh, with the empty bands raised by HSE06's shift. Tauc's line is fitted where α is 30,000 to 200,000 per cm, and no gap is given where it ends well below the cells' lowest transitions. The index is at 633 nm, from ε∞ in a finite field, with that spectrum's dispersion.", "check_against_measurements": {"summary": "Against measurements on dense films and bulk glasses of oxides and oxynitrides, this method's mean error, and its root-mean-square error in a change, were: density 1% low and 5% (45 cases); Young's modulus 18% low and 21% (29 cases); index 1% high and 3% (34 cases); dielectric constant κ 3% low and 37% (76 cases); Tauc gap 13% low and 23% (31 cases, and 1 with no value). Over amorphous materials of all sorts, they were 1% high and 2% for 50 bond lengths, and 1% high and 13% for 53 coordination numbers. No formation energy or thermal conductivity was compared.", "properties": {"density": {"bar": "met", "least_change_taken_as_resolved": "12%"}, "Young's modulus": {"bar": "missed, with an error in a change of 21% (23% among films), against a bar of 11% and 64% for predicting no change", "least_change_taken_as_resolved": "26%"}, "refractive index": {"bar": "missed, with an error in a change of 4.1% among films, against a bar of 3.5% and 19% for predicting no change", "least_change_taken_as_resolved": "7%"}, "dielectric constant κ": {"bar": "missed, with an error in a change of 37% (45% among films), against a bar of 15% and 90% for predicting no change", "least_change_taken_as_resolved": "57%"}, "Tauc gap": {"bar": "missed, with an error in a change of 23%, against a bar of 9% and 39% for predicting no change", "least_change_taken_as_resolved": "26%"}, "mean bond length": {"bar": "missed, with an error in a change of 2.7% among films, against a bar of 2% and 22% for predicting no change", "least_change_taken_as_resolved": "4%"}, "mean coordination number": {"bar": "missed, with an error in a change of 13% (15% among films), against a bar of 10% and 69% for predicting no change", "least_change_taken_as_resolved": "17%"}}}, "atoms_in_the_cell": {"Al": 4, "O": 66, "Si": 24, "Ti": 6}, "density_g_per_cm3": 2.38, "mean_coordination": 4.059, "mean_bond_length_angstrom": 1.674, "formation_energy_ev_per_atom": -3.029, "static_dielectric_constant": 4.895, "refractive_index": 1.572, "tauc_gap_ev": 4.813, "electronic_dielectric_constant": 2.424, "hse06_gap_between_levels_at_gamma_ev": 4.548, "failures": ["It gave no elastic constants. They came out unstable, which this method's noise can cause."], "structure_from_the_learned_potential": {"cubic_cell_side_angstrom": 11.396, "positions_angstrom": {"Al": [[5.518, 6.464, 2.93], [5.157, 6.271, 5.948], [10.88, 6.592, 1.484], [2.229, 0.535, 2.524]], "O": [[3.539, 9.12, 5.033], [8.614, 11.146, 8.831], [10.77, 1.086, 9.185], [7.541, 6.183, 10.437], [10.717, 2.973, 1.835], [9.472, 11.342, 11.293], [1.648, 7.905, 6.476], [10.546, 0.793, 6.543], [5.412, 8.125, 3.35], [6.078, 5.57, 4.587], [4.421, 11.003, 10.995], [3.558, 6.528, 5.352], [11.016, 10.005, 9.496], [8.489, 1.332, 2.479], [3.824, 0.29, 3.163], [0.934, 7.727, 10.213], [6.167, 1.434, 3.617], [7.455, 3.644, 3.429], [9.957, 5.401, 9.024], [7.875, 7.207, 7.733], [8.616, 4.459, 1.022], [8.478, 8.292, 4.5], [8.297, 9.673, 6.643], [2.394, 9.504, 11.389], [11.126, 6.209, 5.785], [4.947, 2.183, 11.377], [10.79, 1.52, 4.042], [10.503, 3.118, 7.646], [2.26, 0.623, 0.796], [10.618, 8.917, 2.865], [5.728, 8.072, 5.956], [1.569, 7.867, 3.885], [1.431, 10.334, 2.781], [0.889, 7.839, 1.397], [9.879, 3.175, 10.635], [1.583, 2.107, 3.001], [11.123, 5.2, 0.533], [2.879, 2.728, 9.757], [9.634, 7.998, 10.134], [8.422, 1.803, 5.075], [11.342, 4.059, 4.17], [6.434, 0.787, 9.768], [7.647, 3.961, 8.465], [3.151, 6.977, 0.207], [9.182, 7.165, 1.137], [10.722, 8.865, 5.756], [8.16, 9.687, 2.03], [4.51, 1.145, 5.569], [3.748, 4.48, 0.158], [5.653, 5.547, 7.407], [10.524, 6.329, 3.17], [5.733, 6.186, 1.027], [9.414, 10.821, 4.628], [5.213, 3.978, 9.467], [10.962, 7.702, 8.016], [6.618, 0.271, 0.853], [6.446, 9.687, 8.632], [4.033, 1.148, 8.074], [1.43, 1.73, 7.715], [8.925, 5.205, 4.883], [6.49, 0.508, 7.243], [2.236, 0.118, 9.63], [5.745, 10.45, 4.591], [7.476, 6.28, 2.822], [5.646, 2.993, 7.043], [3.906, 5.829, 2.538]], "Si": [[0.849, 8.885, 2.846], [10.525, 5.418, 4.501], [5.18, 1.454, 6.984], [9.795, 0.918, 5.112], [0.132, 2.7, 3.235], [7.018, 11.23, 8.621], [10.156, 3.908, 0.655], [7.632, 2.048, 3.663], [0.064, 7.63, 6.486], [2.796, 11.044, 11.085], [4.07, 5.836, 0.944], [9.951, 11.221, 9.749], [5.104, 8.986, 4.641], [5.56, 0.718, 11.124], [2.596, 7.802, 5.161], [5.002, 0.477, 4.183], [2.618, 1.441, 8.788], [6.058, 4.152, 8.103], [7.575, 5.126, 4.02], [11.056, 8.4, 9.472], [4.182, 3.331, 10.522], [11.209, 1.664, 7.737], [1.931, 7.999, 0.059], [9.265, 9.413, 5.37]], "Ti": [[9.408, 3.724, 8.952], [8.297, 11.361, 1.316], [7.712, 5.965, 0.818], [6.996, 8.647, 7.258], [8.943, 8.257, 2.728], [8.756, 6.705, 9.24]]}}, "structure_relaxed_by_dft": {"cubic_cell_side_angstrom": 11.403, "positions_angstrom": {"Al": [[5.522, 6.465, 2.927], [5.145, 6.28, 5.947], [10.885, 6.606, 1.5], [2.239, 0.546, 2.527]], "O": [[3.549, 9.146, 5.029], [8.622, 11.133, 8.831], [10.766, 1.083, 9.182], [7.525, 6.166, 10.458], [10.763, 2.994, 1.839], [9.477, 11.36, 11.305], [1.641, 7.943, 6.466], [10.554, 0.795, 6.537], [5.418, 8.127, 3.35], [6.078, 5.584, 4.594], [4.424, 11.01, 11.01], [3.554, 6.556, 5.343], [10.995, 9.988, 9.53], [8.521, 1.367, 2.461], [3.834, 0.281, 3.16], [0.882, 7.715, 10.257], [6.188, 1.424, 3.593], [7.449, 3.658, 3.431], [10.008, 5.392, 9.072], [7.888, 7.174, 7.702], [8.651, 4.481, 1.044], [8.467, 8.297, 4.486], [8.267, 9.664, 6.642], [2.383, 9.511, 11.38], [11.139, 6.217, 5.787], [4.965, 2.189, 11.388], [10.797, 1.501, 4.019], [10.511, 3.122, 7.645], [2.269, 0.63, 0.797], [10.607, 8.907, 2.859], [5.725, 8.073, 5.956], [1.567, 7.904, 3.881], [1.402, 10.371, 2.77], [0.887, 7.859, 1.412], [9.891, 3.174, 10.657], [1.605, 2.111, 3.032], [11.14, 5.229, 0.528], [2.892, 2.725, 9.769], [9.585, 7.964, 10.105], [8.434, 1.812, 5.062], [11.327, 4.036, 4.207], [6.443, 0.767, 9.779], [7.681, 4.061, 8.476], [3.143, 6.994, 0.221], [9.188, 7.174, 1.14], [10.699, 8.865, 5.762], [8.139, 9.704, 2.026], [4.546, 1.155, 5.561], [3.763, 4.498, 0.14], [5.629, 5.544, 7.407], [10.532, 6.306, 3.172], [5.734, 6.208, 1.031], [9.401, 10.824, 4.627], [5.241, 3.962, 9.471], [10.98, 7.702, 8.02], [6.624, 0.275, 0.87], [6.465, 9.655, 8.671], [4.043, 1.166, 8.067], [1.43, 1.735, 7.725], [8.924, 5.22, 4.899], [6.486, 0.461, 7.252], [2.25, 0.115, 9.628], [5.765, 10.456, 4.587], [7.475, 6.287, 2.828], [5.728, 2.971, 7.062], [3.91, 5.823, 2.54]], "Si": [[0.836, 8.913, 2.84], [10.529, 5.413, 4.514], [5.205, 1.446, 6.986], [9.803, 0.916, 5.102], [0.146, 2.7, 3.248], [7.022, 11.205, 8.634], [10.188, 3.925, 0.662], [7.644, 2.061, 3.648], [0.06, 7.641, 6.487], [2.796, 11.053, 11.09], [4.073, 5.848, 0.942], [9.949, 11.223, 9.756], [5.116, 8.994, 4.641], [5.571, 0.717, 11.138], [2.594, 7.835, 5.158], [5.021, 0.475, 4.172], [2.627, 1.444, 8.788], [6.081, 4.164, 8.108], [7.577, 5.137, 4.031], [11.024, 8.381, 9.482], [4.197, 3.332, 10.526], [11.215, 1.664, 7.736], [1.913, 8.009, 0.063], [9.243, 9.416, 5.372]], "Ti": [[9.435, 3.726, 8.971], [8.31, 11.383, 1.321], [7.724, 5.971, 0.827], [6.988, 8.624, 7.279], [8.919, 8.275, 2.716], [8.729, 6.641, 9.227]]}}, "run_times": ["melt and quench on the learned potential PET-MAD-S 1.6 (with VASP's single points, to correct its pressure), 6 runs (97 to 100 atoms): 7,758 to 8,314 s each on 4 vCPUs (AMD EPYC).", "r²SCAN+rVV10 relaxation in VASP, 6 runs (97 to 100 atoms): 368 to 2,420 s each on 16 vCPUs (AMD EPYC, Intel Xeon).", "r²SCAN response to a field in VASP, 4 runs (97 to 100 atoms): 1,287 to 2,183 s each on 16 vCPUs (AMD EPYC).", "r²SCAN+rVV10 force constants in VASP, 4 runs (97 to 100 atoms): 740 to 1,222 s each on 16 vCPUs (AMD EPYC, Intel Xeon).", "r²SCAN+rVV10 elastic constants in VASP, 4 runs (97 to 100 atoms): 737 to 1,630 s each on 16 vCPUs (AMD EPYC, Intel Xeon).", "HSE06 levels in VASP, 4 runs (97 to 100 atoms): 97 to 184 s each on 16 vCPUs (AMD EPYC).", "r²SCAN optical spectrum in VASP, 4 runs (97 to 100 atoms): 381 to 937 s each on 16 vCPUs (AMD EPYC, Intel Xeon).", "r²SCAN response to a field in VASP (again, by damped steps, as the Born charges had missed their sum rule), 3 runs (100 atoms): 1,617 to 2,883 s each on 16 vCPUs (AMD EPYC, Intel Xeon).", "r²SCAN+rVV10 elastic constants in VASP, with no result, 2 runs: 1,397 to 1,668 s each on 16 vCPUs (AMD EPYC)."]}